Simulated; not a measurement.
{"formula": "Ca5PdAu2", "space_group": "Pbam", "property": "Mössbauer parameters", "of": {"nucleus": "197Au"}, "method": {"name": "r²SCAN", "program": "dft", "known_error": "Those of linear gold(I) were 11 to 38% too small, and those of square-planar gold(III) up to 1.9 mm/s off, most of all where the measured one is near zero."}, "notes": ["Spin–orbit coupling is left out, which can move the gradients at and beside Au. In our tests it moved some heavy elements' by next to nothing, and Bi's in Bi₂Se₃ by over half.", "The line was fitted to shifts from −1.47 to +2.45 mm/s, so one outside that range may be further off."], "structure": {"cell": {"a": 7.851, "b": 12.69, "c": 4.445}, "sites": [["Ca", "2a", 0, 0, 0], ["Ca", "4g", 0.1666, 0.2989, 0], ["Ca", "4h", 0.1736, 0.5918, 0.5], ["Pd", "2c", 0, 0.5, 0], ["Au", "4h", 0.0418, 0.8285, 0.5]], "relaxed_in": "r²SCAN", "starting_structure": "a calculated one from the Alexandria database"}, "values": {"sites": {"Au": {"isomer_shift_mm_per_s": null, "quadrupole_splitting_mm_per_s": 0.65, "Vzz_1e21_V_per_m2": 6.04, "asymmetry": 0.32, "Vzz_axis": "towards a neighbouring Ca"}}}, "ground_state": {"method": "r²SCAN", "program": "dft", "energy_above_hull_meV_per_atom": 26, "magnetic_order": "none"}, "notes_on_the_results": {"notes": ["The parameters are for atoms at rest. Velocities are for the γ ray of 77.3 keV. The splitting has the sign of eQVzz, for the ground level's tabulated quadrupole moment Q of +547 mb (Stone, IAEA, INDC(NDS)-0833, 2021).", "At Au the isomer shift comes out as +7.01 mm/s.", "At Au, a coarser mesh of k-points changes the quadrupole splitting by 0.05 mm/s.", "By Löwdin's projections in the DFT code, Au's d orbitals hold 9.71 electrons, and dxy + dx²−y² − (dxz + dyz)/2 − dz² is +0.01, with z along the axis of Vzz. These counts move charge from anions to cations, so they compare only between sites with like neighbours, and to about 0.03 electron. A positive imbalance makes Vzz more positive, but uneven p orbitals, which aren't counted, often outweigh it.", "The isomer shift is against a source in Pt, from the density at the nucleus by a straight line that is fitted to the measured shifts of 12 sites. It misses those by nearly a fifth of their range, so the shift isn't given as a value."]}, "run_times": {"this_property": ["r²SCAN single point with electric field gradients (16 atoms, 440 k-points): 3.3 min on 4 vCPUs (Intel Xeon).", "r²SCAN single point with electric field gradients on a coarser k-mesh as a check (16 atoms, 210 k-points): 93 s on 4 vCPUs (Intel Xeon).", "r²SCAN single point (16 atoms, 210 k-points): 22 s on 16 vCPUs (AMD EPYC).", "Together these used 25 vCPU-minutes."]}}